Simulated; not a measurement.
{"formula": "HfAg5", "space_group": "C2/m", "property": "orbital make-up of the electronic states", "method": {"name": "r²SCAN, with Löwdin's projections of the states", "program": "our DFT code", "known_error": "In our tests on 61 crystals, our DFT code and VASP agreed within 0.05 eV on a centre and 1 point on a share nine times in ten, but another choice of orbitals often changes a share by 10 to 60% of itself, and typically moves a centre by 0.1 eV, or by 0.3 for an early metal's d and 0.7 for a metal's p."}, "notes": ["Our DFT code projects the states on free atoms' orbitals, made orthogonal by Löwdin's method, and our own script averages over energy, so counts and shares are approximate.", "A shell's centre is the mean energy of the middle 80% of its filled states, over all its element's atoms, and its marks are the means around their 10% and 90% points. Its count includes its share of the bonds, so a formally empty shell has one too.", "Energies are from the Fermi level, and states are counted down to −12 eV, or −17 for Hf 5d. A shell may have gaps between its marks, so its centre is a mean and needn't be a level. Weight in a distant band can pull a mark far out, and the centre too.", "Densities of states are of both spins, and are converged to about 5%, except beside narrow peaks and in dips. Those at the Fermi level are averaged over about 0.1 eV, so beside a steep edge they take in its tail.", "The rest of the states lies in shells that aren't named, such as most elements' outer s, or in no orbital, as between the atoms. Most metals' empty p shells aren't projected on, so their neighbours' counts and shares take in part of that weight.", "These states are calculated without spin–orbit coupling, which would split Hf 5d."], "structure": {"cell": {"a": 9.431, "b": 3.822, "c": 6.271, "beta": 107.99}, "sites": [["Hf", "2a", 0, 0, 0], ["Ag", "2c", 0, 0, 0.5], ["Ag", "4i", 0.3303, 0, 0.167], ["Ag", "4i", 0.3369, 0, 0.6642]], "relaxed_in": "r²SCAN", "starting_structure": "a calculated one from the Alexandria database"}, "values": {"filled_shells": {"Hf 5d": {"electrons_per_atom": 3.1, "centre_eV": -2.44, "lower_mark_eV": -6.1, "upper_mark_eV": -0.2}, "Ag 4d": {"electrons_per_atom": 9.8, "centre_eV": -5.07, "lower_mark_eV": -6.3, "upper_mark_eV": -3.8}}, "states_at_the_fermi_level_per_eV_per_atom": 0.46, "mean_states_per_eV_per_atom_in_ranges_from_the_fermi_level": {"−1.5 to 0 eV": 0.41, "−0.3 to 0 eV": 0.49, "0 to 0.3 eV": 0.43, "0 to 1.5 eV": 0.46}, "shares_at_the_fermi_level_percent": {"Hf 5d": 52, "Ag 4d": 11, "the rest": 37}, "states_at_the_fermi_level_per_eV_per_atom_of_its_element": {"Hf 5d": 1.43, "Ag 4d": 0.06}}, "ground_state": {"method": "r²SCAN", "program": "our DFT code", "energy_above_hull_meV_per_atom": 107, "magnetic_order": "none"}, "notes_on_the_results": {"notes": ["Within 1.5 eV of the Fermi level the density of states, per eV and atom and averaged over about 0.1 eV, is highest (0.64) at the upper end of that range. Within 1.5 eV of the Fermi level it is lowest (0.25) at the lower end of that range."]}, "run_times": {"this_property": ["Our DFT code, r²SCAN single point with density of states (6 atoms, 600 k-points, 3,971-point k-mesh for the density of states): 66 s on 16 vCPUs (Intel Xeon)."]}}